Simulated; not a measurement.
{"formula": "CaAl2Ge2O8", "space_group": "P-3", "property": "relaxed structure and formation energy", "method": {"name": "r²SCAN", "program": "dft", "known_error": "On oxides and halides in our tests, it missed measured formation enthalpies by 0.07 eV per atom and volumes by 1% on average. Its competing phases and elements may have used any of our builds. Put on one zero, their energies agreed within 0.13 meV per atom in nine of ten, but about one magnetic run in fifty ended in another state."}, "notes": ["A learned potential took the relaxation's first steps, and DFT finished it. No distortion of lower symmetry was looked for, except any that an order of spins or orbitals brings, so the crystal may be unstable against one.", "The hull is built from a list of measured and predicted phases of these elements, in the same method. Most of those were relaxed by a learned potential and then loosely by DFT, which in a few left the potential's cell as it was.", "A label such as O1 counts that element's sites, in the structure's order.", "The formation energy is relative to fcc Ca, fcc Al, diamond Ge and O₂ molecules.", "Our list of phases has no other structure of this formula, so none was compared.", "The gap in r²SCAN is typically 20 to 30% too narrow, by our tests."], "structure": {"cell": {"a": 5.232, "c": 7.496}, "sites": [["Ca", "1a", 0, 0, 0], ["Al", "2d", "1/3", "2/3", 0.2737], ["Ge", "2d", "1/3", "2/3", 0.727], ["O", "2d", "1/3", "2/3", 0.5005], ["O", "6g", 0.0009, 0.3747, 0.8121]], "relaxed_in": "r²SCAN", "before_relaxation": {"source": "a calculated one, made by putting other elements into a structure from the Materials Project or the Crystallography Open Database and relaxing it with the learned potential PET-OMat", "space_group": "P-3", "cell": {"a": 5.288, "c": 7.609}, "sites": [["Ca", "1a", 0, 0, 0], ["Al", "2d", "1/3", "2/3", 0.275], ["Ge", "2d", "1/3", "2/3", 0.7256], ["O", "2d", "1/3", "2/3", 0.5003], ["O", "6g", 0.0001, 0.3747, 0.8113]]}}, "values": {"formation_energy_eV_per_atom": -2.657, "energy_above_hull_meV_per_atom": 42, "cohesive_energy_eV_per_atom": 5.72, "band_gap_eV": 4.5, "gap_is_direct": false, "least_direct_gap_eV": 4.6, "density_g_per_cm3": 3.43, "volume_Å3_per_atom": 13.67, "magnetic_order": "none", "dimensions_of_bonding": 3, "is_polar": false, "nearest_neighbours_Å": {"Al–O": 1.7, "Ge–O": 1.7, "Ca–O": 2.41}, "neighbours": {"Ca": "6 O at 2.41 Å [CaO₆ octahedron]", "Al": "4 O (1 at 1.70 and 3 at 1.77 Å) [AlO₄ tetrahedron]", "Ge": "4 O (1 at 1.70 and 3 at 1.76 Å) [GeO₄ tetrahedron]", "O1": "1 Ge at 1.70 Å and 1 Al at 1.70 Å (Ge–O–Al 180°)", "O2": "1 Ge at 1.76 Å, 1 Al at 1.77 Å (Ge–O–Al 117°) and 1 Ca at 2.41 Å"}, "shortest_distances_of_other_pairs_Å": {"Al–Ge": 3.02, "Ca–Ge": 3.65, "Ca–Al": 3.65}, "lowest_mixture_of_other_formulas": [{"formula": "Ca3Al2Ge3O12", "space_group": "Ia-3d", "share_of_atoms": 0.513, "formation_energy_eV_per_atom": -2.782, "structure_is_from": "the Materials Project"}, {"formula": "Al2GeO5", "space_group": "P-1", "share_of_atoms": 0.41, "formation_energy_eV_per_atom": -2.762, "structure_is_by_analogy": true}, {"formula": "GeO2", "space_group": "P4_2/mnm", "share_of_atoms": 0.077, "formation_energy_eV_per_atom": -1.818, "structure_is_from": "the Materials Project"}], "energy_above_that_mixture_meV_per_atom": 42}, "notes_on_the_results": {"notes": ["Through its 6 O, Ca shares corners with 6 Al and 6 Ge. Through its 4 O, Al shares corners with 3 Ca and 4 Ge. Through its 4 O, Ge shares corners with 3 Ca and 4 Al.", "No moments survive from a start with parallel spins.", "The band gap is indirect, from a point near k = (0.67, −0.33, 0.47) to Γ. The least direct gap lies at Γ. Here k is in the reciprocal axes of the conventional cell."]}, "run_times": {"relaxation_and_ground_state": ["The learned potential PET-MAD, first guess at the structure, which DFT may not use (13 atoms): 16 s on 4 vCPUs (Intel Xeon).", "r²SCAN single point, 2 runs (13 atoms): 5 s (48 k-points, spin-polarised) and 10 s (192 k-points) on 4 vCPUs (Intel Xeon 6975P-C).", "r²SCAN relaxation (13 atoms, 48 k-points, 4 steps): 9 s on 4 vCPUs (Intel Xeon Platinum 8488C).", "r²SCAN single point with band energies, 3 runs (13 atoms, 48 k-points): from 7 s (bands at 45 k-points) to 13 s (bands at 69 k-points) on 4 vCPUs (Intel Xeon), summing to 29 s.", "Together these used 4.6 vCPU-minutes."]}}